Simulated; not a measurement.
{"formula": "Ti2FeCo", "space_group": "P4/mmm", "property": "magnetic ground state among collinear orders", "method": {"name": "r²SCAN", "program": "dft", "known_error": "On metals of V to Ni other than oxides and halides in our tests, it told rightly whether a magnet has a net moment or is an antiferromagnet in 82 of 96, made strong magnets' net moments 14% too large on average, and gave moments to 13 of 22 that have no magnetic order. Its competing phases and elements may have used any of our builds. Put on one zero, their energies agreed within 0.13 meV per atom in nine of ten, but about one magnetic run in fifty ended in another state."}, "notes": ["The moments are spins alone, and a site's is that within a sphere whose radius is about 0.4 of its atom's shortest bond.", "The polarisation is averaged over about 0.1 eV.", "Moments that are too large can reverse the polarisation's sign, as they do in iron.", "r²SCAN puts the magnetic metals Cr, Fe and Co too low in energy beside many of their compounds, so one that has been made can seem unstable, most of all where that element is among its competing phases.", "In our tests r²SCAN made most magnetic metals' net moments too large, a few by over half. A weak moment can be several times too large, and even a large one may not be real."], "caution": "Some of these results are doubtful; see the notes after them.", "structure": {"cell": {"a": 4.221, "c": 2.98}, "sites": [["Ti", "2e", 0, 0.5, 0.5], ["Fe", "1a", 0, 0, 0], ["Co", "1c", 0.5, 0.5, 0]], "relaxed_in": "r²SCAN", "starting_structure": "a calculated one from the Alexandria database"}, "values": {"magnetic_order": "ferrimagnetic", "kind_of_order_is_decided_in_this_method": true, "net_moment_μB_per_formula_unit": 1.01, "magnetisation_T": 0.22, "site_moments_μB": {"Ti": -0.57, "Fe": 1.52, "Co": 1.34}, "spin_polarisation_at_fermi_level_percent": 52, "list_of_orders": [{"order": "the ground state's order (spins opposed in all of the Fe–Ti pairs at 2.58 Å, none of the Fe–Fe pairs at 2.98 Å and none of the Co–Fe pairs at 2.98 Å)", "energy_meV_per_magnetic_atom": 0}, {"order": "spins opposed in all of the Fe–Fe pairs at 2.98 Å and none of the Co–Fe pairs at 2.98 Å (no moment on Ti and 1.1 μB on Fe)", "energy_meV_per_magnetic_atom": 48}, {"order": "spins opposed in none of the Fe–Fe pairs at 2.98 Å and half of the Co–Fe pairs at 2.98 Å (no moment on Ti and 1.0 μB on Fe)", "energy_meV_per_magnetic_atom": 62}]}, "ground_state": {"method": "r²SCAN", "program": "dft", "energy_above_hull_meV_per_atom": 2}, "notes_on_the_results": {"notes": ["By their coarse meshes of k-points, the list's energies can be several meV off.", "This is the lowest state found from 19 collinear starts. The list's distances and energies, per Fe or Co atom, are from rougher runs with fewer k-points, on the structure relaxed from parallel spins. Some spins of a parallel start turned over by themselves, so there is no relaxed parallel state to compare with. The list leaves out further states, from +90 up."]}}